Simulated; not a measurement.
{"series": "Ions by the loss of F from HfFX, in the gas", "what_changes": "the ligand X", "about": "These values are gathered from the members' own records, and the series may have further members that aren't given here. A pair of members is compared in the methods that have both. The methods disagree on it if two put it in opposite orders, each by more than any stated margin, and it's otherwise too close to tell if one is within that margin. Signs are counted likewise. A percentage is null where the mean size is within the margin. Agreement between methods doesn't show that they're right.", "quantities": [{"quantity": "the threshold at 0 K of dissociative attachment, with the electron on what is lost, in eV", "methods_and_checks": ["A threshold is the least energy that an electron has to bring for the parts at rest, with no barrier or resonance calculated, and a negative one means that the step gives out energy. Single points in PySCF, in a triple-zeta basis with diffuse functions (quadruple zeta for CCSD(T)), on ωB97X-D3(BJ) structures, with a shared spin–orbit shift and, unless the value is vertical, zero-point energy. A member may never have been made. Each ion has the lowest form that any start reached. Other isomers weren't searched for, and may lie lower. Thresholds of attachment aren't checked against measurements."], "members": [{"member": "e⁻ + HfCpF → HfCp + F⁻ (X = Cp)", "note": "In ωB97M-V, HfCpF is a mixture of spins (⟨S²⟩ is 0.41, against 0.00 for a pure singlet), and no energy is corrected for that. In the reference determinant of CCSD(T), HfCp is a mixture of spins (⟨S²⟩ is 0.97, against 0.75 for a pure doublet), which makes CCSD(T) and B2GP-PLYP-D3(BJ) less sure.", "ωB97M-V": 3.6, "PBE0-D3(BJ)": 3.6, "r²SCAN-D4": 3.74, "B2GP-PLYP-D3(BJ)": 3.6, "CCSD(T)": 3.45}, {"member": "e⁻ + HfHF → HfH + F⁻ (X = H)", "note": "In ωB97M-V, HfHF is a mixture of spins (⟨S²⟩ is 0.15, against 0.00 for a pure singlet), and no energy is corrected for that.", "ωB97M-V": 3.42, "PBE0-D3(BJ)": 3.53, "r²SCAN-D4": 3.62, "B2GP-PLYP-D3(BJ)": 3.41, "CCSD(T)": 3.43}, {"member": "e⁻ + HfMeF → HfMe + F⁻ (X = Me)", "ωB97M-V": 3.47, "PBE0-D3(BJ)": 3.46, "r²SCAN-D4": 3.66, "B2GP-PLYP-D3(BJ)": 3.49, "CCSD(T)": 3.56}, {"member": "e⁻ + HfF2 → HfF + F⁻ (X = F)", "ωB97M-V": 3.37, "PBE0-D3(BJ)": 3.36, "r²SCAN-D4": 3.57, "B2GP-PLYP-D3(BJ)": 3.4, "CCSD(T)": 3.46}, {"member": "e⁻ + HfFCl → HfCl + F⁻ (X = Cl)", "note": "In the reference determinant of CCSD(T), HfFCl is a mixture of spins (⟨S²⟩ is 0.48, against 0.00 for a pure singlet), which makes CCSD(T) less sure. In the reference determinant of B2GP-PLYP-D3(BJ), HfCl is a mixture of spins (⟨S²⟩ is 0.90, against 0.75 for a pure doublet), which makes B2GP-PLYP-D3(BJ) less sure.", "ωB97M-V": 3.48, "PBE0-D3(BJ)": 3.53, "r²SCAN-D4": 3.7, "B2GP-PLYP-D3(BJ)": 3.49, "CCSD(T)": 3.45}, {"member": "e⁻ + HfF(NH2) → Hf(NH2) + F⁻ (X = NH2, amido)", "ωB97M-V": 3.51, "PBE0-D3(BJ)": 3.49, "r²SCAN-D4": 3.64, "B2GP-PLYP-D3(BJ)": 3.53, "CCSD(T)": 3.58}, {"member": "e⁻ + HfF(NMe2) → Hf(NMe2) + F⁻ (X = NMe2, dimethylamido)", "ωB97M-V": 3.48, "PBE0-D3(BJ)": 3.47, "r²SCAN-D4": 3.44, "B2GP-PLYP-D3(BJ)": 3.51, "CCSD(T)": 3.57}], "agreement": {"margin": 0.05, "all methods": {"on_each_member's_sign": {"agree": 7, "disagree": 0}, "on_each_pair's_order": {"agree": 2, "disagree": 9, "too_close_to_tell": 10}}, "PBE0-D3(BJ) against ωB97M-V": {"on_each_member's_sign": {"agree": 7, "disagree": 0}, "on_each_pair's_order": {"agree": 10, "disagree": 1, "too_close_to_tell": 10}, "mean_difference": 0.0157, "mean_absolute_difference_as_percent_of_the_mean_size": 0.9, "mean_absolute_difference_in_changes_between_members_as_percent_of_their_mean_size": 59.1}, "r²SCAN-D4 against ωB97M-V": {"on_each_member's_sign": {"agree": 7, "disagree": 0}, "on_each_pair's_order": {"agree": 9, "disagree": 2, "too_close_to_tell": 10}, "mean_difference": 0.149, "mean_absolute_difference_as_percent_of_the_mean_size": 4.6, "mean_absolute_difference_in_changes_between_members_as_percent_of_their_mean_size": 111.4}, "B2GP-PLYP-D3(BJ) against ωB97M-V": {"on_each_member's_sign": {"agree": 7, "disagree": 0}, "on_each_pair's_order": {"agree": 13, "disagree": 0, "too_close_to_tell": 8}, "mean_difference": 0.0143, "mean_absolute_difference_as_percent_of_the_mean_size": 0.5, "mean_absolute_difference_in_changes_between_members_as_percent_of_their_mean_size": 21.6}, "CCSD(T) against ωB97M-V": {"on_each_member's_sign": {"agree": 7, "disagree": 0}, "on_each_pair's_order": {"agree": 5, "disagree": 3, "too_close_to_tell": 13}, "mean_difference": 0.0243, "mean_absolute_difference_as_percent_of_the_mean_size": 2.2, "mean_absolute_difference_in_changes_between_members_as_percent_of_their_mean_size": 118.2}}}, {"quantity": "the threshold at 0 K of dissociative ionisation, in eV", "methods_and_checks": ["A threshold is the least energy that an electron has to bring for the parts at rest, with no barrier or resonance calculated, and a negative one means that the step gives out energy. Single points in PySCF, in a triple-zeta basis with diffuse functions (quadruple zeta for CCSD(T)), on ωB97X-D3(BJ) structures, with a shared spin–orbit shift and, unless the value is vertical, zero-point energy. A member may never have been made. Each ion has the lowest form that any start reached. Other isomers weren't searched for, and may lie lower. The check that follows covers only the members that are marked as within it. On 16 measured thresholds of dissociative ionisation (of halomethanes, three hydrides and three carbonyls), ωB97M-V is off by a mean of 0.25 eV (2.1%), which passes the limit of 3% that was set beforehand, as do its trends."], "members": [{"member": "e⁻ + HfCpF → HfCp⁺ + F + 2 e⁻ (X = Cp)", "note": "The methods disagree on the spin of HfCp⁺: the triplet is lower in PBE0-D3(BJ) and r²SCAN-D4, by up to 0.08 eV. The relaxed HfCp⁺ is taken as the singlet in every method. In ωB97M-V, HfCpF is a mixture of spins (⟨S²⟩ is 0.41, against 0.00 for a pure singlet), and no energy is corrected for that. Its own record has more doubts.", "ωB97M-V": 12.9, "PBE0-D3(BJ)": 12.73, "r²SCAN-D4": 12.92, "B2GP-PLYP-D3(BJ)": 12.89, "CCSD(T)": 12.96}, {"member": "e⁻ + HfHF → HfH⁺ + F + 2 e⁻ (X = H)", "note": "In ωB97M-V, HfHF is a mixture of spins (⟨S²⟩ is 0.15, against 0.00 for a pure singlet), and no energy is corrected for that. In ωB97M-V, HfH⁺ is a mixture of spins (⟨S²⟩ is 0.50, against 0.00 for a pure singlet), and no energy is corrected for that.", "ωB97M-V": 13.53, "PBE0-D3(BJ)": 13.49, "r²SCAN-D4": 13.69, "B2GP-PLYP-D3(BJ)": 13.52, "CCSD(T)": 13.63}, {"member": "e⁻ + HfMeF → HfMe⁺ + F + 2 e⁻ (X = Me)", "note": "In ωB97M-V, HfMe⁺ is a mixture of spins (⟨S²⟩ is 0.33, against 0.00 for a pure singlet), and no energy is corrected for that.", "ωB97M-V": 13.18, "PBE0-D3(BJ)": 13.02, "r²SCAN-D4": 13.25, "B2GP-PLYP-D3(BJ)": 13.22, "CCSD(T)": 13.37}, {"member": "e⁻ + HfF2 → HfF⁺ + F + 2 e⁻ (X = F)", "note": "In ωB97M-V, HfF⁺ is a mixture of spins (⟨S²⟩ is 0.38, against 0.00 for a pure singlet), and no energy is corrected for that.", "ωB97M-V": 13.86, "PBE0-D3(BJ)": 13.7, "r²SCAN-D4": 13.87, "B2GP-PLYP-D3(BJ)": 13.9, "CCSD(T)": 14.02}, {"member": "e⁻ + HfFCl → HfCl⁺ + F + 2 e⁻ (X = Cl)", "note": "In the reference determinant of CCSD(T), HfFCl is a mixture of spins (⟨S²⟩ is 0.48, against 0.00 for a pure singlet), which makes CCSD(T) less sure. In ωB97M-V, HfCl⁺ is a mixture of spins (⟨S²⟩ is 0.39, against 0.00 for a pure singlet), and no energy is corrected for that.", "ωB97M-V": 13.8, "PBE0-D3(BJ)": 13.67, "r²SCAN-D4": 13.81, "B2GP-PLYP-D3(BJ)": 13.82, "CCSD(T)": 13.87}, {"member": "e⁻ + HfF(NH2) → Hf(NH2)⁺ + F + 2 e⁻ (X = NH2, amido)", "note": "In ωB97M-V, Hf(NH2)⁺ is a mixture of spins (⟨S²⟩ is 0.18, against 0.00 for a pure singlet), and no energy is corrected for that.", "ωB97M-V": 13.09, "PBE0-D3(BJ)": 12.96, "r²SCAN-D4": 13.14, "B2GP-PLYP-D3(BJ)": 13.15, "CCSD(T)": 13.24}, {"member": "e⁻ + HfF(NMe2) → Hf(NMe2)⁺ + F + 2 e⁻ (X = NMe2, dimethylamido)", "note": "In the reference determinant of CCSD(T), Hf(NMe2)⁺ is a mixture of spins (⟨S²⟩ is 0.42, against 0.00 for a pure singlet), which makes CCSD(T) less sure.", "ωB97M-V": 12.71, "PBE0-D3(BJ)": 12.59, "r²SCAN-D4": 12.61, "B2GP-PLYP-D3(BJ)": 12.67, "CCSD(T)": 12.84}], "agreement": {"margin": 0.05, "all methods": {"on_each_member's_sign": {"agree": 7, "disagree": 0}, "on_each_pair's_order": {"agree": 20, "disagree": 0, "too_close_to_tell": 1}}, "PBE0-D3(BJ) against ωB97M-V": {"on_each_member's_sign": {"agree": 7, "disagree": 0}, "on_each_pair's_order": {"agree": 20, "disagree": 0, "too_close_to_tell": 1}, "mean_difference": -0.13, "mean_absolute_difference_as_percent_of_the_mean_size": 1.0, "mean_absolute_difference_in_changes_between_members_as_percent_of_their_mean_size": 8.8}, "r²SCAN-D4 against ωB97M-V": {"on_each_member's_sign": {"agree": 7, "disagree": 0}, "on_each_pair's_order": {"agree": 21, "disagree": 0}, "mean_difference": 0.0314, "mean_absolute_difference_as_percent_of_the_mean_size": 0.5, "mean_absolute_difference_in_changes_between_members_as_percent_of_their_mean_size": 16.5}, "B2GP-PLYP-D3(BJ) against ωB97M-V": {"on_each_member's_sign": {"agree": 7, "disagree": 0}, "on_each_pair's_order": {"agree": 21, "disagree": 0}, "mean_difference": 0.0143, "mean_absolute_difference_as_percent_of_the_mean_size": 0.2, "mean_absolute_difference_in_changes_between_members_as_percent_of_their_mean_size": 7.9}, "CCSD(T) against ωB97M-V": {"on_each_member's_sign": {"agree": 7, "disagree": 0}, "on_each_pair's_order": {"agree": 21, "disagree": 0}, "mean_difference": 0.123, "mean_absolute_difference_as_percent_of_the_mean_size": 0.9, "mean_absolute_difference_in_changes_between_members_as_percent_of_their_mean_size": 10.9}}}, {"quantity": "the threshold at 0 K of dissociative attachment, with the electron on what remains, in eV", "methods_and_checks": ["A threshold is the least energy that an electron has to bring for the parts at rest, with no barrier or resonance calculated, and a negative one means that the step gives out energy. Single points in PySCF, in a triple-zeta basis with diffuse functions (quadruple zeta for CCSD(T)), on ωB97X-D3(BJ) structures, with a shared spin–orbit shift and, unless the value is vertical, zero-point energy. A member may never have been made. Each ion has the lowest form that any start reached. Other isomers weren't searched for, and may lie lower. Thresholds of attachment aren't checked against measurements."], "members": [{"member": "e⁻ + HfCpF → HfCp⁻ + F (X = Cp)", "note": "In ωB97M-V, HfCpF is a mixture of spins (⟨S²⟩ is 0.41, against 0.00 for a pure singlet), and no energy is corrected for that. In the reference determinant of CCSD(T), HfCp⁻ is a mixture of spins (⟨S²⟩ is 2.22, against 2.00 for a pure triplet), which makes CCSD(T) and B2GP-PLYP-D3(BJ) less sure.", "ωB97M-V": 6.7, "PBE0-D3(BJ)": 6.33, "r²SCAN-D4": 6.49, "B2GP-PLYP-D3(BJ)": 6.66, "CCSD(T)": 6.4}, {"member": "e⁻ + HfHF → HfH⁻ + F (X = H)", "note": "In ωB97M-V, HfHF is a mixture of spins (⟨S²⟩ is 0.15, against 0.00 for a pure singlet), and no energy is corrected for that.", "ωB97M-V": 6.54, "PBE0-D3(BJ)": 6.29, "r²SCAN-D4": 6.4, "B2GP-PLYP-D3(BJ)": 6.53, "CCSD(T)": 6.46}, {"member": "e⁻ + HfMeF → HfMe⁻ + F (X = Me)", "ωB97M-V": 6.83, "PBE0-D3(BJ)": 6.47, "r²SCAN-D4": 6.65, "B2GP-PLYP-D3(BJ)": 6.81, "CCSD(T)": 6.79}, {"member": "e⁻ + HfF2 → HfF⁻ + F (X = F)", "ωB97M-V": 6.72, "PBE0-D3(BJ)": 6.36, "r²SCAN-D4": 6.56, "B2GP-PLYP-D3(BJ)": 6.71, "CCSD(T)": 6.69}, {"member": "e⁻ + HfFCl → HfCl⁻ + F (X = Cl)", "note": "In the reference determinant of CCSD(T), HfFCl is a mixture of spins (⟨S²⟩ is 0.48, against 0.00 for a pure singlet), which makes CCSD(T) less sure.", "ωB97M-V": 6.48, "PBE0-D3(BJ)": 6.24, "r²SCAN-D4": 6.39, "B2GP-PLYP-D3(BJ)": 6.49, "CCSD(T)": 6.42}], "agreement": {"margin": 0.05, "all methods": {"on_each_member's_sign": {"agree": 5, "disagree": 0}, "on_each_pair's_order": {"agree": 6, "disagree": 1, "too_close_to_tell": 3}}, "PBE0-D3(BJ) against ωB97M-V": {"on_each_member's_sign": {"agree": 5, "disagree": 0}, "on_each_pair's_order": {"agree": 7, "disagree": 0, "too_close_to_tell": 3}, "mean_difference": -0.316, "mean_absolute_difference_as_percent_of_the_mean_size": 4.7, "mean_absolute_difference_in_changes_between_members_as_percent_of_their_mean_size": 42.0}, "r²SCAN-D4 against ωB97M-V": {"on_each_member's_sign": {"agree": 5, "disagree": 0}, "on_each_pair's_order": {"agree": 8, "disagree": 0, "too_close_to_tell": 2}, "mean_difference": -0.156, "mean_absolute_difference_as_percent_of_the_mean_size": 2.3, "mean_absolute_difference_in_changes_between_members_as_percent_of_their_mean_size": 31.8}, "B2GP-PLYP-D3(BJ) against ωB97M-V": {"on_each_member's_sign": {"agree": 5, "disagree": 0}, "on_each_pair's_order": {"agree": 8, "disagree": 0, "too_close_to_tell": 2}, "mean_difference": -0.014, "mean_absolute_difference_as_percent_of_the_mean_size": 0.3, "mean_absolute_difference_in_changes_between_members_as_percent_of_their_mean_size": 12.5}, "CCSD(T) against ωB97M-V": {"on_each_member's_sign": {"agree": 5, "disagree": 0}, "on_each_pair's_order": {"agree": 6, "disagree": 1, "too_close_to_tell": 3}, "mean_difference": -0.102, "mean_absolute_difference_as_percent_of_the_mean_size": 1.5, "mean_absolute_difference_in_changes_between_members_as_percent_of_their_mean_size": 65.9}}}]}